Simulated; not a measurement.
{"reaction": "PCl2 → PCl + Cl", "what": "Loss of Cl from phosphorus dichloride as a radical, in the gas", "about": "Each species is calculated as one uncharged molecule in vacuum, in its lowest form found, whatever its form in a real solid, liquid or vapour. Molecules are chosen to fill series, and some have never been made.", "series": ["Loss of Cl from MCl2 as a radical, in the gas", "Loss of X from PX2 as a radical, in the gas", "Loss of Cl from PClₙ as a radical, in the gas"], "method": {"program": "The DFT code, in Gaussian basis sets, with all electrons and scalar relativity (X2C).", "structures": "Shapes, conformers and spins were searched with the learned potential OrbMol-v2. The lowest few of each spin were then relaxed in PBE0-D3(BJ), which also gave the harmonic vibrations. That used x2c-TZVPPall on C and H, and the energies' basis on other atoms.", "energies": "Single points on those structures, each with a search for lower electronic states, in x2c-TZVPPall (quadruple zeta from K on) with added diffuse functions, and with no counterpoise correction. Open shells are unrestricted, and so is a singlet where that lowers it. Each species has the spin that is lowest in ωB97M-V, which is the main method. ωB97M(2) is a double hybrid.", "CCSD(T)": "On restricted Hartree–Fock orbitals, in x2c-TZVPPall, plus MP2's change on going to x2c-QZVPPall with added diffuse functions. Hf to Hg instead have cc-pwCVTZ-PP and cc-pwCVQZ-PP, with core potentials. The valence is correlated, with any shells just under it, and the rest is frozen. It isn't extrapolated to a complete basis.", "thermal_terms": "An ideal gas at 1 bar, of rigid rotors with PBE0-D3(BJ)'s unscaled harmonic vibrations. The entropy of modes under about 100 cm⁻¹ is damped by Grimme's formula. Only one conformer counts, so entropies and free energies of floppy molecules are rough. All the methods share these terms, and the spin–orbit shift.", "charges_and_bond_orders": "Intrinsic charges and spin populations come from the DFT code's own form of intrinsic atomic orbitals, and bond orders are Wiberg–Mayer indices in similar orbitals.", "spin_orbit_coupling": "Only degenerate radicals' first-order lowering is counted, from their PBE0 orbitals, or for a free atom from the DFT code's built-in PBE atom."}, "check_against_measurements": "On 36 measured main-group bond enthalpies (nearly all to H, halogens or alkyls, and none of them to Ga or In), ωB97M-V is off by a mean of 10 kJ/mol (3.1%), and passes the marks that were set beforehand. Its changes between like molecules are 18% off, and 40 of the 40 clear ones have the right sign. The other methods' mean errors are PBE0-D3(BJ) 4.7% on 39, r²SCAN-D4 5.4% on 39, ωB97M(2) 3.3%, CCSD(T) 3.3% on 38. Cases that the two ωB97M functionals were probably fitted to don't count for those.", "check_of_the_search": "Of 139 random reactions that were searched again, with 2.5 times the effort and other random starts, 0 of 263 species and 2 of 32 saddles came out over 4 kJ/mol lower. The largest fall in a barrier was 41 kJ/mol (13%). The reaction enthalpies moved by a mean of 0.1 kJ/mol (0.04%). That leaves out 1 whose repeat hadn't ended.", "products_less_reactants": {"enthalpy_at_298_K_kJ_per_mol": {"ωB97M-V": 331.9, "PBE0-D3(BJ)": 329.2, "r²SCAN-D4": 330.0, "ωB97M(2)": 320.3, "CCSD(T)": 311.3}, "agreement": "The 5 values agree on its sign. They span 21 kJ/mol, or 6% of ωB97M-V's.", "its_parts_kJ_per_mol": {"ωB97M-V electronic energy": 336.8, "spin–orbit shift": -3.7, "PBE0-D3(BJ) zero-point energy": -4.2, "heating to 298 K": 3.0}, "PBE0-D3(BJ)_entropy_at_298_K_J_per_mol_K": 115, "ωB97M-V_Gibbs_energy_at_1_bar_kJ_per_mol": {"298 K": 298, "500 K": 274, "700 K": 251}, "D3(BJ)_dispersion's_part_of_PBE0's_value_kJ_per_mol": 5.0}, "the_broken_bond_in_PBE0-D3(BJ)": {"ligand": "Cl", "distances_Å": {"P–Cl": 2.034}, "bond_order": 1.05, "relaxed_force_constant_N_per_m": 269, "ligand's_intrinsic_charge_e": -0.21, "ligand's_Bader_charge_e": -0.56, "electronic_energy_to_part_the_unrelaxed_fragments_kJ_per_mol": 334, "their_relaxation_afterwards_kJ_per_mol": {"the rest": 0, "the ligand": 0}}, "ceilings_on_the_rate": {"method": "A rough ceiling, as no path was searched: the equilibrium constant, times the rate at which the two products would rejoin if every collision of hard spheres 5 Å across did so, and at most kT/h. A barrier to rejoining, a change of spin or the need to line up makes the real rate lower, perhaps by powers of ten. It's the forward rate alone, in the high-pressure limit, so a small molecule at a reactor's pressure can be far slower, and a surface far faster. The rates aren't checked against measurements, and an error of 10 kJ/mol changes one 8-fold at 300 °C. The methods share their entropies, whose error can be tenfold too, and isn't in the spread.", "200 °C": {"log10_of_the_rate_per_s": {"ωB97M-V": -20.7, "PBE0-D3(BJ)": -20.4, "r²SCAN-D4": -20.5, "ωB97M(2)": -19.4, "CCSD(T)": -18.5}, "spread_across_methods_in_powers_of_ten": 2.3, "in_ωB97M-V": {"set_by": "the products' parting", "ΔH_kJ_per_mol": 333, "log10_of_the_prefactor_of_exp(−ΔH/RT)_per_s": 16.0}}, "300 °C": {"log10_of_the_rate_per_s": {"ωB97M-V": -14.4, "PBE0-D3(BJ)": -14.1, "r²SCAN-D4": -14.2, "ωB97M(2)": -13.3, "CCSD(T)": -12.5}, "spread_across_methods_in_powers_of_ten": 1.9, "in_ωB97M-V": {"set_by": "the products' parting", "ΔH_kJ_per_mol": 333, "log10_of_the_prefactor_of_exp(−ΔH/RT)_per_s": 16.0}}, "400 °C": {"log10_of_the_rate_per_s": {"ωB97M-V": -9.9, "PBE0-D3(BJ)": -9.7, "r²SCAN-D4": -9.7, "ωB97M(2)": -9.0, "CCSD(T)": -8.3}, "spread_across_methods_in_powers_of_ten": 1.6, "in_ωB97M-V": {"set_by": "the products' parting", "ΔH_kJ_per_mol": 333, "log10_of_the_prefactor_of_exp(−ΔH/RT)_per_s": 16.0}}}, "species": [{"species": "PCl2", "name": "phosphorus dichloride", "formula": "Cl2P", "spin": "doublet", "⟨S²⟩_in_ωB97M-V": 0.753, "starts_relaxed": {"by the learned potential": 8, "by DFT, until clearly higher": 3}, "in_PBE0-D3(BJ)": {"bonds_to_the_centre": [{"ligand": "Cl", "count": 2, "distances_Å": {"P–Cl": 2.034}, "bond_order": 1.05, "relaxed_force_constant_N_per_m": 269, "ligand's_intrinsic_charge_e": -0.21}], "angles_degrees": {"Cl–P–Cl": [102]}, "centre's_charge_e": {"intrinsic": 0.42, "Bader": 1.13}, "centre's_intrinsic_spin_population": 0.84, "dipole_moment_D": 0.57, "highest_filled_level_eV": -6.64, "orbital_gap_eV": 3.46, "zero_point_energy_kJ_per_mol": 7.6, "entropy_at_298_K_J_per_mol_K": 287, "strongest_harmonic_infrared_bands_[cm⁻¹,km/mol]": [[207, 1], [524, 145], [534, 38]], "atoms_Å": "P 0.000 0.000 0.000; Cl -0.631 -0.293 1.912; Cl 1.690 -1.129 -0.078"}}, {"species": "PCl", "name": "phosphorus monochloride", "formula": "ClP", "spin": "triplet", "⟨S²⟩_in_ωB97M-V": 2.004, "spins_tried": ["singlet", "triplet"], "starts_relaxed": {"by the learned potential": 18, "by DFT, until clearly higher": 2}, "in_PBE0-D3(BJ)": {"bonds_to_the_centre": [{"ligand": "Cl", "count": 1, "distances_Å": {"P–Cl": 2.015}, "bond_order": 1.21, "relaxed_force_constant_N_per_m": 302, "ligand's_intrinsic_charge_e": -0.17}], "centre's_charge_e": {"intrinsic": 0.17, "Bader": 0.58}, "centre's_intrinsic_spin_population": 1.83, "dipole_moment_D": 0.46, "highest_filled_level_eV": -6.9, "orbital_gap_eV": 4.03, "zero_point_energy_kJ_per_mol": 3.3, "entropy_at_298_K_J_per_mol_K": 237, "strongest_harmonic_infrared_bands_[cm⁻¹,km/mol]": [[557, 64]], "atoms_Å": "P 0.000 0.000 0.000; Cl -1.815 -0.757 0.439"}}, {"species": "Cl", "name": "chlorine atom", "formula": "Cl", "smiles": "[Cl]", "spin": "doublet", "⟨S²⟩_in_ωB97M-V": 0.752}], "run_times": ["search over shapes, conformers and spins, with the learned potential OrbMol-v2, 2 runs (2 to 3 atoms): 11 to 15 s each on 4 vCPUs (AMD EPYC).", "PBE0-D3(BJ) relaxations and vibrations, in the DFT code, 3 runs (1 to 3 atoms): 5 to 29 s each on 4 vCPUs (AMD EPYC, Intel Xeon).", "single points in four functionals, with PBE0's charges and bond orders, in the DFT code, 3 runs (1 to 3 atoms): 7 to 14 s each on 4 vCPUs (AMD EPYC, Intel Xeon).", "CCSD(T) in a triple-zeta basis, and MP2 in a quadruple-zeta one, in the DFT code, 3 runs (1 to 3 atoms): 4 to 9 s each on 4 vCPUs (AMD EPYC).", "PBE0-D3(BJ) single points of the two unrelaxed fragments, in the DFT code (2 atoms): 5 s on 4 vCPUs (AMD EPYC)."]}